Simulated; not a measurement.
{"formula": "Rb2MnCr2Se6", "space_group": "C2/m", "property": "effective masses", "method": {"name": "r²SCAN+rVV10 without spin–orbit coupling or phonons, as the bare bands' conductivity masses, averaged over each edge's carriers at 300 K", "program": "The DFT code and BoltzTraP2 26.3.1", "known_error": "We have no test on magnets, whose masses depend strongly on the functional."}, "notes": ["A carrier's mass is the harmonic mean over directions.", "The distance to the next band is the least at one k-point, among the states within 0.1 eV of the edge.", "A density-of-states mass is that of one band with both spins which would hold as many carriers.", "The moments are held in their order, which a real crystal may have lost at 300 K. Another order, even of nearly the same energy, can halve or double a heavy mass.", "Coordinates of k are in the reciprocal axes of the conventional cell.", "The remaining notes are on the crystal's structure and ground state.", "Without a U, the gap in r²SCAN+rVV10 of a compound with moments on an open d shell can be several times too narrow.", "r²SCAN+rVV10 can choose the wrong magnetic order, or give one to a crystal that really has none."], "caution": "Some of these results are doubtful; see the notes after them.", "values": {"electron_mass_mₑ": 1.0, "electron_masses_by_direction_mₑ": {"along b": 0.82, "at 6° from a": 0.97, "at 6° from the normal to the ab plane": 1.6}, "electron_density_of_states_mass_mₑ": 1.4, "effective_density_of_conduction_states_at_300_K_per_cm3": 4.4e+19, "conduction_bottom_at": "near k = (0.23, 0.67, 0.2)", "distance_to_the_next_conduction_band_of_its_spin_eV": 0.1, "distance_to_the_conduction_bottom_of_the_other_spin_eV": 0.73, "hole_mass_mₑ": 1.6, "hole_masses_by_direction_mₑ": {"along a": 1.1, "along b": 1.1, "normal to the ab plane": 29}, "hole_density_of_states_mass_mₑ": 2.3, "effective_density_of_valence_states_at_300_K_per_cm3": 8.8e+19, "valence_top_at": "Γ", "distance_to_the_next_valence_band_of_its_spin_eV": 0.0, "distance_to_the_valence_top_of_the_other_spin_eV": 0.14}, "structure": {"cell": {"a": 6.423, "b": 11.119, "c": 8.195, "beta": 105.41}, "sites": [["Rb", "4g", 0, 0.168, 0], ["Mn", "2c", 0, 0, 0.5], ["Cr", "4h", 0, 0.3324, 0.5], ["Se", "4i", 0.2739, 0, 0.3283], ["Se", "8j", 0.2243, 0.1631, 0.6717]], "relaxed_in": "r²SCAN+rVV10", "starting_structure": "a calculated one from the Alexandria database"}, "ground_state": {"method": "r²SCAN+rVV10", "program": "dft", "energy_above_hull_meV_per_atom": 6, "magnetic_order": "ferromagnetic", "kind_of_order_is_decided_in_this_method": false}, "notes_on_the_results": {"notes": ["Two bands of one spin meet at the valence top, to within 5 meV.", "The real crystal may be a metal, without these band edges.", "The remaining notes are on the crystal's structure and ground state.", "The magnetic order is undecided, since the lowest states are too close to rank with confidence.", "The gap depends on the order: in r²SCAN+rVV10 and on the same k-points, another state, with opposed spins and no net moment, has a gap that is 0.11 eV wider."]}, "run_times": {"this_property": ["r²SCAN+rVV10 single point with band energies, 7 runs (11 atoms, 192 k-points, spin-polarised): from 33 s (bands at 320 k-points) to 72 s (bands at 288 k-points) on 16 vCPUs, summing to 5.5 min.", "BoltzTraP2, band interpolation and Boltzmann transport (11 atoms, 6 bands, 754 irreducible k-points): 24 s on 4 vCPUs (Intel Xeon).", "Together these used 89 vCPU-minutes."]}}